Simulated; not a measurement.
{"formula": "Cs2Pd3S4", "space_group": "Fmmm", "property": "dielectric response", "method": {"name": "r²SCAN perturbation theory for the field, and r²SCAN+rVV10 finite displacements for the vibrations, at 0 K", "program": "dft", "known_error": "In our tests against measurements, in r²SCAN, electronic permittivities over 5, in transition metals' compounds, were typically 16% too high (12 crystals), and static ones under 20 in those compounds were 13% off (10, mostly measured at room temperature)."}, "notes": ["In our tests on crystals that have gaps under 1.5 eV and no Pb or Bi, the electronic permittivity was up to 40% off.", "The indices and the reflectance, at normal incidence, hold well below the gap and above the vibrations, and the polarisability is by Clausius and Mossotti's relation. A single permittivity is a mean over directions, and the single index and the reflectance follow from the mean electronic permittivity. The principal indices are listed lowest first, and the birefringence is their spread.", "Tensors have x along a and y in the plane of a and b, and a Born tensor is that of the atom at its site's listed position, with a row for each direction of the field. An element's sites are numbered in the structure's order.", "The listed frequencies are harmonic, at Γ and transverse, with each degenerate set given once. Stability away from Γ wasn't calculated.", "The remaining notes are on the crystal's structure and ground state.", "The gap in r²SCAN+rVV10 is typically 20 to 30% too narrow, by our tests."], "structure": {"cell": {"a": 6.281, "b": 10.658, "c": 13.931}, "sites": [["Cs", "8i", 0, 0, 0.3388], ["Pd", "4a", 0, 0, 0], ["Pd", "8e", 0.25, 0.25, 0], ["S", "16m", 0, 0.1681, 0.1096]], "relaxed_in": "r²SCAN+rVV10", "starting_structure": "a measured one from the Crystallography Open Database"}, "values": {"static_permittivity": 8.64, "electronic_permittivity": 6.04, "ionic_permittivity": 2.6, "refractive_index": 2.46, "principal_refractive_indices": [2.092, 2.617, 2.627], "birefringence": 0.535, "reflectance_below_the_gap": 0.178, "electronic_polarisability_Å3_per_formula_unit": 34.9, "static_permittivity_tensor": [[9.42, 0, 0], [0, 9.36, 0], [0, 0, 7.14]], "electronic_permittivity_tensor": [[6.85, 0, 0], [0, 6.9, 0], [0, 0, 4.38]], "born_charges_e": [{"site": "Cs", "mean": 1.48, "tensor": [[1.41, 0, 0], [0, 1.6, 0], [0, 0, 1.42]]}, {"site": "Pd1", "mean": 0.5, "tensor": [[-0.35, 0, 0], [0, 1.37, 0], [0, 0, 0.48]]}, {"site": "Pd2", "mean": 0.52, "tensor": [[1.01, 0.81, 0], [0.85, 0.09, 0], [0, 0, 0.46]]}, {"site": "S", "mean": -1.12, "tensor": [[-1.13, 0, 0], [0, -1.19, 0.11], [0, 0.04, -1.06]]}], "infrared_active_frequencies_cm-1": [64, 66, 75, 92, 130, 148, 149, 195, 262, 291, 297, 297, 315], "permittivity_that_each_adds": [0.81, 0.71, 0.66, 0.0, 0.0, 0.0, 0.0, 0.0, 0.0, 0.11, 0.15, 0.14, 0.0], "other_optical_frequencies_cm-1": [55, 68, 69, 131, 243, 246, 259, 278, 282, 286, 358], "highest_polar_longitudinal_frequency_cm-1": 315}, "measured": ["Measured on Cs2Pd3S4 (C2/m): static permittivity 8 (approximate value)."], "ground_state": {"method": "r²SCAN+rVV10", "program": "dft", "energy_above_hull_meV_per_atom": 0, "magnetic_order": "none"}, "notes_on_the_results": {"notes": ["Of the 2.60 that the ions add to the mean permittivity, 0.81 comes from the vibration at 64 cm⁻¹ (kinetic energy 62% Cs, 27% Pd and 11% S), 0.71 from that at 66 cm⁻¹ (63% Cs and 27% Pd) and 0.66 from that at 75 cm⁻¹ (63% Cs and 28% Pd). The polar vibrations' mean frequency, weighted by what each adds and taken over inverse squares, is 73 cm⁻¹.", "The lowest optical vibration's kinetic energy is 100% Cs, and the highest one's 100% S.", "The structure's symmetry forbids piezoelectricity.", "The remaining notes are on the crystal's structure and ground state.", "The crystal's relaxation began in space group C2/m with 9 atoms in the primitive cell, and ended within 0.03 Å of the higher symmetry of space group Fmmm."]}, "run_times": {"this_property": ["r²SCAN+rVV10 finite-difference Γ-point phonons with their ground state (9 atoms, 63 k-points): 10 min on 16 vCPUs (AMD EPYC).", "r²SCAN DFPT permittivity and Born charges with their ground state (9 atoms, 63 k-points, 192-point k-mesh for the field's response in a reduced basis, 1,296-point k-mesh for the sum of the electric susceptibility): 3.2 min on 16 vCPUs (AMD EPYC).", "Together these used 3.6 vCPU-hours."]}}